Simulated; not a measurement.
{"formula": "RuRh2Au", "space_group": "P4/mmm", "property": "optical response and colour of a metal", "method": {"name": "r²SCAN", "program": "dft", "known_error": "In our tests on 21 metals, its reflectance near 633 nm missed the measured one by 4 percentage points in the median, but by 19 to 28 in copper, TiN and AuAl₂, and in an earlier test by 38 in VN."}, "notes": ["The spectrum is that of independent particles, without local fields or spin–orbit coupling. The free electrons' damping isn't calculated, but taken as 0.1 eV. The transitions between bands are smeared by 0.1 eV, and their lifetimes, which would smooth peaks and dips, are left out.", "A reflectance is a flat surface's at normal incidence, and the colour is that of its mirror reflection in daylight. They and ε are means over polarisations. The film is free-standing and has that mean ε, and the sunlight is AM1.5G. The sphere is far smaller than the wavelength, and a value for a range is a mean over photon energy.", "r²SCAN puts the filled d bands of Au too high, so any transitions from them begin too low, in a true metal by some tenths of an eV.", "The lowest plasmon is taken as the first energy at which ε₁ rises through zero with an ε₂ under 2, or under 5 if that zero is sharp."], "values": {"unscreened_plasma_energy_of_free_electrons_eV": 6.6, "least_unscreened_plasma_energy_over_polarisations_eV": 5.73, "polarisation_of_plasmon_and_onset": "across c", "lowest_plasmon_eV": null, "interband_onset_eV": null, "reflectance_percent": {"450 nm": 71, "550 nm": 76, "633 nm": 78, "650 nm": 79}, "permittivity_at_633_nm": {"ε1": -27, "ε2": 31}, "interband_ε2": {"0.5 eV": 167, "0.75 eV": 111, "1 eV": 99, "1.25 eV": 71, "1.5 eV": 52, "2 eV": 30, "3 eV": 17, "5 eV": 4.8}, "plasmonic_quality_−ε1/ε2_at_633_nm": 0.88, "colour_CIELAB": {"L*": 90, "a*": -1, "b*": 3, "C*": 3}, "sunlight_absorbed_by_an_opaque_piece_percent": 21, "daylight_through_a_10_nm_film_percent": 11, "width_of_hyperbolic_range_eV": 0.0, "absorption_of_a_small_sphere_in_water_um2_per_um3": {"400 to 700 nm": 8.0, "700 to 1350 nm": 1.7}, "mean_interband_ε2_from_800_to_2500_nm": 94}, "structure": {"cell": {"a": 2.732, "c": 7.825}, "sites": [["Ru", "1a", 0, 0, 0], ["Rh", "2h", 0.5, 0.5, 0.2294], ["Au", "1b", 0, 0, 0.5]], "relaxed_in": "r²SCAN", "starting_structure": "a calculated one from the Alexandria database"}, "ground_state": {"method": "r²SCAN", "program": "dft", "energy_above_hull_meV_per_atom": 78, "magnetic_order": "none"}, "notes_on_the_results": {"notes": ["The free electrons' plasma energy is 6.60 eV (7.0 across c and 5.7 along c). The plasmon is given for light polarised across c, where the crystal conducts best. That polarisation's ε₁ first rises through zero at 10.22 eV, but with an ε₂ of 2.0 that is too damped to count as a plasmon. With such a loss a zero counts only if its width is under a fifth of its energy, and this one's width is 6.38 eV. That polarisation has no plasmon up to 24 eV.", "For light polarised across c, the ε₂ of the transitions between bands is already over 1 at 0.3 eV, the lowest energy that is looked at, so no onset is given.", "At 633 nm, depending on the polarisation, it reflects 79% across c and 75% along c, a contrast of 4 points.", "The absorption of a small sphere of it in water has no strong, clear peak between 0.5 and 5 eV, but rises to 83 μm² per μm³ by 5 eV. The sphere's plasmon needs ε₁ near −3.5 and a small ε₂."]}, "run_times": {"this_property": ["r²SCAN single point with independent-particle optics (4 atoms, 968 k-points, 484-point k-mesh for the optics, 70 bands, k·p interpolation between the k-points): 32 s on 4 vCPUs (AMD EPYC)."]}}